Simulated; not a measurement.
{"step": "SiCl3CH3* → SiCl2CH3* + Cl*", "face": "NiSi(111)", "about": "Part of a network of reactions for the thermal atomic layer deposition of NiSi on itself. The slab was cut from the crystal at rev-vdW-DF2's lattice (a = 5.156, b = 3.364, c = 5.600 Å), and is 8.2 Å thick, with its lowest 57% of atoms held and Ni and Si outermost. In rev-vdW-DF2 it had the lowest surface energy, by only 1 to 3%, of 39 endings of 9 low-index faces that aren't polar, each in its smallest cell, at chemical potentials midway between those of the film's equilibria with its two neighbouring solids. In rev-vdW-DF2's tests of this slab with Cl, CO and an adatom, a finer k-mesh than the energies' moved an energy of adsorption by up to 0.01 eV (0.8%), a wider cell (where the site was the same) by 0.009 eV (0.7%), and more held layers by 0.03 eV (2.3%), where the percentages are of those energies' mean size.", "method": "Plane-wave PAW DFT in our DFT code. rev-vdW-DF2 made the structures and vibrations, from starts that learned potentials proposed, and r²SCAN+rVV10, optB88-vdW and RPBE are single points on those structures. optB88-vdW is close kin to rev-vdW-DF2, so their agreement shows little, and RPBE has no dispersion, so it binds large fragments too weakly. A star marks what is adsorbed. Each fragment is alone in its cell on a clean face, where a film that grows is crowded and rough. Energies are electronic, with no zero-point energy unless they say so. The slab is Ni42Si48, with its lowest 51 atoms held, in a cell of 1.16 nm² by 27.5 Å, with a dipole correction. Its k-mesh is 2×2 shifted for structures and 3×3 shifted for energies, which are extrapolated from a Gaussian smearing of 0.2 eV. Each energy had a search for lower electronic states. rev-vdW-DF2's also tested for a magnet, and the other methods have spin only where it found one. Wavenumbers are with the slab held still, so by the reduced mass the stretch of a bond to one of its atoms is too low, by up to about half where that atom is much the lighter. Reactants and products are each at their lowest found, and apart, from runs that aren't among those timed here. For a metal complex that any cycle doses, a whole silane, H2, O2, O3 and N2O, that is only among the forms in which it lands from the gas. Free molecules and solids were relaxed in rev-vdW-DF2 too, in cells and meshes of their own, and each method has one cutoff for them and the slab. Atoms count as bonded within 1.22 times the sum of their covalent radii plus 0.1 Å, and hollows of different stacking aren't told apart.", "search": "The learned potential PET-MAD began 18 scans and 40 guesses with the bonds half made, and refined the lowest, which it also tried at 24 other places. Another learned potential climbed from 32 copies of the lowest tops. DFT tried 3 of the lowest paths, and a lower one may exist. Moves between sites and conformers are taken to be faster than the step. One calculator jumped between all these structures, which is the likely cause of any warning on its trajectory's energy.", "known_errors": ["Against 15 barriers of small molecules on Ru, Rh, Ir and NiAl, derived from measurements (three are those of functionals that match molecular beams, one of them RPBE), the mean absolute error was 0.41 eV (46% of the mean size) in rev-vdW-DF2, 0.50 (55%) in r²SCAN+rVV10, 0.35 (39%) in optB88-vdW and 0.16 (18%) in RPBE. On average rev-vdW-DF2 put the 7 from the gas 0.56 eV (77%) too low, the 5 splittings on the surface 0.29 eV (31%) too low and the 3 recombinations 0.28 eV (22%) too high. In rev-vdW-DF2, 29 differences between them of over 0.2 eV (0.87 on average) were 58% off, and 86% had the right sign. So rev-vdW-DF2 missed our pass mark (0.2 eV and 25%, with differences under 50% off and 85% right in sign). RPBE met it. Trends between faces are barely tested. No measured case had a halogen, a precursor or a large ligand, or was on Mo or a silicide.", "A random 162 steps were searched again on PET-MAD alone, about three times as hard and from another seed. In rev-vdW-DF2 its top was over 0.1 eV lower (about 14% of a typical barrier) in 24, and that much higher in 11. Only 10 of the lower ones were converged saddles that lead to the products, and those were at most 0.5 eV lower.", "As a test of the program alone, VASP made r²SCAN+rVV10 single points on the same structures for 1099 steps of smaller fragments without spin. Its barriers differed from our DFT code's by a mean 0.004 eV (0.6% of their mean size), and by at most 0.03."], "outcome": "The top is a saddle that was converged on DFT's forces, with a negative curvature along its mode. DFT relaxations from its two sides gave the structures before and after it. Those could stop at 0.05 eV/Å, so either may be a shelf and no true minimum.", "top_above_the_reactants_eV": {"rev-vdW-DF2": 0.6, "r²SCAN+rVV10": 0.66, "optB88-vdW": 0.64, "RPBE": 0.93, "range": "0.33 eV, 47% of their mean size (0.06 eV without RPBE)"}, "top_above_the_free_molecule_eV": {"rev-vdW-DF2": 0.15, "r²SCAN+rVV10": 0.18, "optB88-vdW": 0.08, "RPBE": 1.14, "range": "1.06 eV, 274% of their mean size (0.10 eV without RPBE)", "signs": "agree"}, "reaction_energy_eV": {"rev-vdW-DF2": -1.36, "r²SCAN+rVV10": -1.51, "optB88-vdW": -1.36, "RPBE": -1.11, "range": "0.40 eV, 30% of their mean size (0.15 eV without RPBE)", "signs": "agree"}, "rates": {"about": "By transition-state theory, at kT/h over the highest in free energy of the top and the two sides, with no tunnelling, diffusion or count of equivalent paths. Where two fragments meet, a constant is per site, and is to be multiplied by both coverages. The adsorbate's atoms vibrate harmonically on a rigid slab, with imaginary modes and those under 50 cm⁻¹ raised to that, which understates the entropy of what is loosely bound.", "°C": [200, 300, 400], "forward": {"rev-vdW-DF2_zero_point_change_to_the_top_eV": -0.02, "rev-vdW-DF2_prefactor_over_the_top_at_300_°C_per_s": "1.1e+12", "log10_rate_constant_per_s": {"rev-vdW-DF2": [5.9, 7.0, 7.8], "r²SCAN+rVV10": [5.3, 6.5, 7.3], "optB88-vdW": [5.5, 6.7, 7.5], "RPBE": [2.4, 4.1, 5.3], "range": [3.5, 2.9, 2.5], "range_without_RPBE": [0.6, 0.5, 0.5]}}, "backward": {"rev-vdW-DF2_zero_point_change_to_the_top_eV": -0.01, "rev-vdW-DF2_prefactor_over_the_top_at_300_°C_per_s": "2.6e+12", "log10_rate_constant_per_s": {"rev-vdW-DF2": [-8.3, -4.7, -2.1], "r²SCAN+rVV10": [-10.6, -6.6, -3.7], "optB88-vdW": [-8.7, -5.0, -2.4], "RPBE": [-9.2, -5.4, -2.7], "range": [2.3, 1.9, 1.6], "range_without_RPBE": [2.3, 1.9, 1.6]}}, "from_the_gas": {"about": "Of an ideal gas that is trapped at every collision, and then either leaves or takes this step, on 15 sites a nm².", "collisions_per_site_and_s_at_10_Pa": [6600.0, 6000.0, 5500.0], "log10_chance_per_collision": {"rev-vdW-DF2": [-6.0, -5.5, -5.2], "r²SCAN+rVV10": [-6.4, -5.9, -5.5], "optB88-vdW": [-5.3, -4.9, -4.7], "RPBE": [-16.6, -14.3, -12.6], "range": [11.3, 9.4, 7.9], "range_without_RPBE": [1.1, 1.0, 0.8]}}}, "in_rev-vdW-DF2": {"apart": {"SiCl3CH3*": "no bond to the slab", "SiCl2CH3*": "Si to 1 Si", "Cl*": "Cl to 1 Si"}, "along_the_path": {"before": {"eV_against_the_top_on_the_structures_mesh": -0.58, "parting_Si5–Cl7_Å": 2.05, "bonded": "no bond to the slab"}, "top": {"eV_against_the_top_on_the_structures_mesh": 0.0, "parting_Si5–Cl7_Å": 2.21, "bonded": "Si to 1 Si; Cl to 1 Ni"}, "after": {"eV_against_the_top_on_the_structures_mesh": -1.35, "parting_Si5–Cl7_Å": 4.16, "bonded": "Si to 1 Si; Cl to 1 Ni and 1 Si"}}, "at_the_top": {"bonds_to_the_slab_Å": {"Si5–Si(s)": [2.74], "Cl7–Ni(s)": [2.43]}, "own_bonds_Å": {"C1–H2": 1.1, "C1–H3": 1.1, "C1–H4": 1.1, "C1–Si5": 1.87, "Si5–Cl6": 2.11, "Si5–Cl7": 2.21, "Si5–Cl8": 2.12}, "bader_charge_e": -0.21, "bader_charges_e": {"C1": -0.71, "H2": 0.03, "H3": 0.05, "H4": 0.03, "Si5": 2.5, "Cl6": -0.72, "Cl7": -0.66, "Cl8": -0.73}, "work_function_eV": {"clean": 4.92, "with_it": 5.36}, "d_band_centre_of_the_bonded_atoms_when_clean_eV": -2.02, "largest_move_of_a_slab_atom_Å": 0.24, "wavenumbers_cm-1": "55i 21 36 50 70 81 117 144 169 204 230 240 327 423 453 693 769 798 1226 1379 1395 2940 3021 3039", "structure_Å": "C1 0.00 0.00 3.08; H2 1.00 -0.25 2.69; H3 0.08 0.26 4.15; H4 -0.38 0.86 2.51; Si5 -1.14 -1.47 2.87; Cl6 -3.20 -1.10 2.55; Cl7 -0.29 -3.41 2.27; Cl8 -1.32 -2.15 4.87; Si(s) -0.99 -1.18 0.15; Ni(s) -0.33 -3.50 -0.16"}}, "notes": ["SiCl3CH3* is taken as it lands from the gas, with no full bond from its Si to the slab. A form with one may be much lower, and may be the one in which it lands on another face.", "In RPBE the reactant lies above the free molecule at this structure, so that method's rates here mean little."], "run_times": ["a search for a fragment's poses with the learned potential PET-MAD (98 atoms): 977 s on 16 vCPUs (AMD EPYC).", "a search for a step's saddles with the learned potential PET-MAD (98 atoms): 1,579 s on 16 vCPUs (AMD EPYC).", "rev-vdW-DF2 search for a saddle and its ends in our DFT code, with the learned potential PET-MAD choosing the steps (98 atoms): 1,047 s on 16 vCPUs (AMD EPYC).", "rev-vdW-DF2 relaxation of a slab in our DFT code (90 atoms): 40 s on 16 vCPUs (AMD EPYC).", "rev-vdW-DF2 single point on a slab in our DFT code, with a search for lower electronic states, 3 runs (90 to 98 atoms): 25 to 329 s each on 16 vCPUs (AMD EPYC).", "r²SCAN+rVV10 single point on a slab in our DFT code, with a search for lower electronic states, 2 runs (90 to 98 atoms): 166 to 171 s each on 16 vCPUs (AMD EPYC).", "optB88-vdW single point on a slab in our DFT code, with a search for lower electronic states, 2 runs (90 to 98 atoms): 38 to 79 s each on 16 vCPUs (AMD EPYC).", "RPBE single point on a slab in our DFT code, with a search for lower electronic states, 2 runs (90 to 98 atoms): 40 to 43 s each on 16 vCPUs (AMD EPYC).", "searches for saddles and their ends with a learned potential, and not DFT (98 atoms): 27 s on one shared H100.", "rev-vdW-DF2 force constants of an adsorbate by finite differences in our DFT code, 2 runs (98 atoms): 336 to 407 s each on 16 vCPUs (AMD EPYC)."]}